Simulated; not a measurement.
{"formula": "SnTe", "space_group": "Pnma", "property": "point defect", "of": {"defect": "interstitial H"}, "method": {"name": "HSE06 supercell at one k-point, with the atoms held where r²SCAN+rVV10 left them after a search in PBEsol, and corrected for its size", "program": "VASP 6.6.1, with our DFT code for the band gap and the permittivities, and pydefect 0.10.1 for the correction", "known_error": "Hydrogen's levels were 0.09 eV from measured ones on average in eight semiconductors."}, "notes": ["Charges from +1 to −1 were calculated, in a supercell of 48 atoms whose images lie 9.5 Å apart. There, at one mean-value k-point, away from Γ, VASP relaxed twelve defect structures with PBEsol, and then, with r²SCAN+rVV10, the best at each charge that the defect held. A relaxation stops, often at its first step in the second functional, once it is predicted to gain under 4 meV more in the first or 8 meV in the second, and that gain is counted. One that runs out of steps may have up to 50 meV left. The size correction (after Kumagai and Oba) uses a static permittivity of 26 to 54 by axis.", "Only the nearest neighbours are listed, so longer bonds may be left out."], "caution": "Some of these results are doubtful; see the notes after them.", "structure": {"cell": {"a": 12.256, "b": 4.429, "c": 4.748}, "sites": [["Sn", "4c", 0.12, 0.25, 0.0922], ["Te", "4c", 0.358, 0.25, 0.0112]], "relaxed_in": "r²SCAN+rVV10", "starting_structure": "a calculated one from the Open Quantum Materials Database"}, "values": {"host_band_gap_eV": 0.47, "stable_charges": [1, -1], "further_charges_may_be_stable": true, "transition_levels": [{"charges": "+1/-1", "above_valence_band_eV": 0.42, "below_conduction_band_eV": 0.05}]}, "ground_state": {"method": "r²SCAN+rVV10", "program": "our DFT code", "energy_above_hull_meV_per_atom": 13, "magnetic_order": "none"}, "notes_on_the_results": {"notes": ["VASP then ran HSE06 on three of the defect's structures and on the perfect cell, with the atoms held. Those are the states that were stable in r²SCAN or might become so, and the hybrid hasn't tested any other charge. The valence-band top is the perfect cell's highest level, moved by r²SCAN's step from its k-point to the true top, and the gap of 0.5 eV is HSE06's by our DFT code. These values leave out spin–orbit coupling, which narrows the ground state's gap by 0.08 eV.", "As the Fermi level rises through the gap, the defect's charge goes from +1 to −1. (+1/−1) lies 0.42 eV above the valence-band top and 0.05 eV below the conduction-band bottom. It takes more than one electron at once, but there the charge 0 lies 0.05 eV higher by a hydrogen-like estimate, so near that a negative U isn't shown.", "Counting from the valence-band top, the study from r²SCAN+rVV10's energies, in the same gap, has (+1/−1) at 0.37 eV.", "At a charge of +1, it has 1 Te at 1.72 Å, and one Sn atom has moved 0.7 Å away from it. At a charge of −1, it has 2 Sn at 1.94 to 1.99 Å.", "The level (+1/−1) lies so near the conduction-band bottom that the charge −1 may not be stable.", "The remaining notes are on the crystal's structure and ground state.", "The crystal lies 13 meV per atom above another structure of this formula, a measured one (COD 4031692) in space group Fm-3m.", "In r²SCAN+rVV10, a gap as narrow as this crystal's is often half the real one, or less."]}, "run_times": {"this_property": ["Our DFT code, r²SCAN single point, 2 runs (8 atoms): 8 s (40 k-points) and 15 s (168 k-points) on 4 vCPUs (AMD EPYC).", "Our DFT code, r²SCAN single point with band energies (8 atoms, 100 k-points, bands at 121 k-points): 8 s on 16 vCPUs (AMD EPYC).", "Our DFT code, r²SCAN single point with band energies, 4 runs (8 atoms): from 10 s (72 k-points, bands at 4 k-points) to 14 s (100 k-points, bands at 10 k-points) on 4 vCPUs, summing to 48 s.", "Our DFT code, HSE06 single point with band energies (8 atoms, 72 k-points, bands at 8 k-points): 3.0 min on 16 vCPUs (AMD EPYC).", "Our DFT code, r²SCAN DFPT Γ-point phonons, permittivity and Born charges with their ground state (8 atoms, 168 k-points, further k-points of its own for the field's response): 1.7 min on 16 vCPUs (AMD EPYC).", "pydefect, finite-size charge corrections, 14 runs: 2 to 4 s each on 4 vCPUs, summing to 36 s.", "Its runs, timed or not, include those on the perfect crystal, and the semilocal search for the defect's structures."]}}